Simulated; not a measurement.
{"title": "On bare bixbyite Sc₂O₃(111), SOCl₂ hands one Cl to one Sc atom, while the rest of it bonds to an O atom", "sort": "barrier of a ligand's transfer to an oxide", "process": "A model of a step in thermal atomic layer etching. Materials and reagents are varied systematically, so this pair needn't be a known or workable etch.", "equation": "O* + SOCl₂ → O–SOCl* + Cl*", "notation": "A star marks what is bound to the surface. Each gas is the one written molecule, though some would condense or form dimers, as those of Al and Ga do strongly.", "surface": "bare bixbyite Sc₂O₃(111). The reacting atom is one of the top Sc atoms, chosen for its low coordination. It starts with 5 O as neighbours. Only paths that hand the ligand to that atom were searched.", "series": [{"series": "On oxides, SOCl₂ hands one Cl to a metal atom, while the rest of it bonds to an O atom", "what_changes": "the surface", "here": "bare bixbyite Sc₂O₃(111)"}, {"series": "On the (111) face of a bixbyite oxide, SOCl₂ hands one Cl to a metal atom, while the rest of it bonds to an O atom", "what_changes": "the compound", "here": "Sc₂O₃"}, {"series": "On bare bixbyite Sc₂O₃(111), a reagent hands one Cl to one Sc atom, while the rest of it bonds to an O atom", "what_changes": "the reagent", "here": "SOCl₂"}], "method": {"slab": "The slab was cut from the crystal, at r²SCAN+rVV10's lattice, as a stoichiometric and nonpolar one whose ending the learned potential PET-MAD chose. Both its sides were relaxed in r²SCAN+rVV10 before its lowest atoms were held. For this record DFT relaxed all but the 34 held atoms of the slab's 120 (Sc₄₈O₇₂), in a periodic cell of 13.88 by 13.88 Å at 60° (1.67 nm²) that is 25 Å high.", "dft": "Plane-wave PAW DFT, with a cutoff of 540 eV (around which the plane waves fade out), the Γ point alone, Gaussian smearing of 0.02 eV and a dipole correction. Each gas is one molecule in a box, at the same cutoff. Structures were converged on r²SCAN+rVV10's own forces, to 0.03 eV/Å unless a doubt says otherwise, by our optimiser, in which a learned potential only chooses the next point. Each energy is then a single point with a search for lower electronic states, magnetic ones included. The values in HSE06-D3(BJ), rev-vdW-DF2, RPBE and ωB97M-V are such single points on r²SCAN+rVV10's structures, and not those methods' own minima or saddles. RPBE has no dispersion term, so can put a state that dispersion binds, as it does a large adsorbed molecule, far too high.", "search": "Paths were searched with the potential PET-MAD (PET-MAD-S 1.6, learned from r²SCAN without spin), with D3(BJ) added. From 16 choices of reacting atoms it relaxed 331 poses with the bonds half made, tried to climb from 49 of them to saddles, and drove the bonds from 30 other starts, and found 14 paths, repeats included. The choices were of these sorts: S goes to a bridging O of the same Sc atom; S goes to a bridging O that isn't bonded to that Sc atom. 7 of the lowest paths were then tried in the DFT run that was kept. The record gives one that runs downhill from the gas if there is one, and otherwise the lowest, preferring those without side reactions. Each saddle has a negative curvature in DFT, and was followed down on both sides. A lower path, or another reaction altogether, may exist. Any barrier between the gas and the path's start wasn't searched for in DFT. DFT relaxed the adsorbed complex from a given start, which one of this case's own DFT runs had met and passed over.", "zero_point_terms": "They are harmonic, from the vibrations of 12 atoms at and around the reacting bonds, with all the others held.", "warnings": "The optimiser's points go through the program's interface for dynamics, which can warn of a trajectory's energy whenever the search jumps to an unrelated structure. A real change of electronic state at a given structure shows against its single point, and is then listed as a doubt."}, "known_errors": ["This sort of step hasn't been checked against measurements on surfaces.", "A search with twice the effort and another seed led DFT to a highest saddle or a product over 0.1 eV lower in 8 of 28 repeated cases (by up to 1.19 eV), and to another sort of outcome in 3. On bare oxides alone, it found a lower one in 4 of 7. A finer k-mesh changed 14 cases' energies by 0.003 eV on average (0.4% of their mean size), and by at most 0.01.", "Molecules and crystals passed our check of the changes between like cases, against measured or tabulated enthalpies, which include the vibrations that these energies lack. r²SCAN+rVV10's mean errors, with their shares of the enthalpies' mean size, were 0.17 eV (5%) for 19 sublimations of halides, 0.10 eV (9%) for 13 gaseous dimers and adducts, 0.31 eV (33%) for 9 gas reactions that each exchange two to four F for Cl (half of it from InF₃ alone) and 0.33 eV (35%) for 4 reactions that form gaseous acetylacetonates. In the first two groups its values mostly lie above the enthalpies. On r²SCAN+rVV10's structures the four shares were 4, 8, 50 and 52% in HSE06-D3(BJ); 11, 10, 39 and 46% in rev-vdW-DF2; 43, 42, 41 and 53% in RPBE; 4, 5, 35 and 24% in ωB97M-V.", "Energies are electronic ones, extrapolated to no smearing, with no zero-point, thermal or entropy terms and no spin–orbit coupling. They hold for this slab and coverage, and the slab's size wasn't varied for this case.", "Products in which the halogen has also taken the site of one of the surface's O weren't sought, so the series leave out the few that turned up. "], "doubts": ["Some of these results are doubtful; see the notes after them."], "reacting_bonds": {"site_and_mechanism": "S goes to a bridging O of the same Sc atom", "bonds_to_form": ["Cl123–Sc23", "S121–O100"], "bonds_to_break": ["S121–Cl123"], "bonds_free_to_break_or_stay": ["O100–Sc23"]}, "outcome": "One saddle was found on the path.", "values": [{"quantity": "barrier", "definition": "The energy of the saddle less that of the adsorbed complex. The path itself starts 0.29 eV above the latter, and no barrier between those two was calculated.", "eV": {"r²SCAN+rVV10": 0.85, "HSE06-D3(BJ)": 0.87, "rev-vdW-DF2": 0.89, "RPBE": 0.89, "ωB97M-V": 0.87}, "agreement": "The slab's 4 methods with dispersion span 0.04 eV, or 5% of r²SCAN+rVV10's value.", "zero_point_term_to_add_eV": {"r²SCAN+rVV10": -0.02}}, {"quantity": "saddle's energy from the gas", "definition": "The energy of the saddle less that of the reactants apart. It's negative where the saddle lies below the gas's level.", "eV": {"r²SCAN+rVV10": -0.48, "HSE06-D3(BJ)": -0.54, "rev-vdW-DF2": -0.27, "RPBE": 0.62, "ωB97M-V": -0.33}, "agreement": "The slab's 4 methods with dispersion agree on the sign, and span 0.27 eV, or 56% of r²SCAN+rVV10's value. RPBE, without dispersion, has the opposite sign to r²SCAN+rVV10.", "zero_point_term_to_add_eV": {"r²SCAN+rVV10": 0.01}}, {"quantity": "reverse barrier", "definition": "The energy of the saddle less that of the path's end.", "eV": {"HSE06-D3(BJ)": 2.85, "rev-vdW-DF2": 2.5, "RPBE": 2.41, "ωB97M-V": 3.05}, "zero_point_term_to_add_eV": {"r²SCAN+rVV10": -0.02}}, {"quantity": "adsorption energy", "definition": "The energy of the adsorbed complex less that of the reactants apart. It's negative where the gas binds. That state is a chemically bound adduct, with S121–O105 formed. The whole face wasn't searched.", "eV": {"r²SCAN+rVV10": -1.33, "HSE06-D3(BJ)": -1.41, "rev-vdW-DF2": -1.16, "RPBE": -0.27, "ωB97M-V": -1.2}, "agreement": "The slab's 4 methods with dispersion agree on the sign, and span 0.25 eV, or 19% of r²SCAN+rVV10's value. RPBE, without dispersion, has the same sign as r²SCAN+rVV10.", "zero_point_term_to_add_eV": {"r²SCAN+rVV10": 0.03}}, {"quantity": "reaction energy", "definition": "The energy of the path's end less that of the reactants apart. It's negative where the step releases energy. The product is the minimum in which this path ends, and may not be the lowest.", "eV": {"r²SCAN+rVV10": -3.21, "HSE06-D3(BJ)": -3.39, "rev-vdW-DF2": -2.77, "RPBE": -1.79, "ωB97M-V": -3.38}, "agreement": "The slab's 4 methods with dispersion agree on the sign, and span 0.62 eV, or 19% of r²SCAN+rVV10's value. RPBE, without dispersion, has the same sign as r²SCAN+rVV10.", "zero_point_term_to_add_eV": {"r²SCAN+rVV10": 0.04}}, {"quantity": "reaction energy to the lowest product found", "definition": "The same equation's energy, to the lowest product of a separate search over sites and conformers, which a learned potential proposed and DFT relaxed. No path to that product was calculated. This case's series take this value. Its route or site: S goes to a bridging O that isn't bonded to that Sc atom. In it Sc23 is bonded to O74, O100, O101, O104 and O83; O105 is bonded to S121, Sc20, Sc37 and Sc41; S121 is bonded to O122, O105, Cl123 and Sc37; Cl124 is bonded to Sc22, Sc27 and Sc48. In that product the ligand is mainly on another metal atom than the reacting one.", "eV": {"r²SCAN+rVV10": -3.42, "HSE06-D3(BJ)": -3.57, "rev-vdW-DF2": -2.97, "RPBE": -1.97, "ωB97M-V": -3.56}, "agreement": "The slab's 4 methods with dispersion agree on the sign, and span 0.60 eV, or 18% of r²SCAN+rVV10's value. RPBE, without dispersion, has the same sign as r²SCAN+rVV10."}], "rate_constants": {"about": "log₁₀ of rates in s⁻¹ over one saddle at one site, by harmonic transition-state theory. Each takes its method's energies, and r²SCAN+rVV10's quantum vibrations of the atoms that the zero-point terms cover, with those under 50 cm⁻¹ raised to that. The spread is that of the methods with dispersion. It isn't the whole error, since tunnelling, other paths, anharmonic motion and the other atoms' entropy are left out. None is given where a barrier is too low for the theory, or from a molecule that the method binds by under 3kT. They haven't been checked against measurements, and aren't rates of growth or etching.", "tables": [{"of": "From the gas over the saddle. It's for a free site and an ideal gas at 1 Torr, and holds while adsorbed molecules mostly desorb again. None is given where they would mostly fill the site.", "rates": [{"celsius": 250, "log10_per_second": {"r²SCAN+rVV10": 4.5, "HSE06-D3(BJ)": null, "rev-vdW-DF2": 2.5, "RPBE": -6.1, "ωB97M-V": 3.1}}, {"celsius": 350, "log10_per_second": {"r²SCAN+rVV10": 3.9, "HSE06-D3(BJ)": 4.4, "rev-vdW-DF2": 2.2, "RPBE": -5.0, "ωB97M-V": 2.8}, "spread_in_decades": 2.2}]}, {"of": "From the adsorbed complex over the saddle. The molecule can desorb instead, so this doesn't rank gases by how readily they react.", "rates": [{"celsius": 150, "log10_per_second": {"r²SCAN+rVV10": 2.9, "HSE06-D3(BJ)": 2.7, "rev-vdW-DF2": 2.5, "RPBE": 2.4, "ωB97M-V": 2.7}, "spread_in_decades": 0.4}, {"celsius": 250, "log10_per_second": {"r²SCAN+rVV10": 4.9, "HSE06-D3(BJ)": 4.7, "rev-vdW-DF2": 4.5, "RPBE": 4.4, "ωB97M-V": 4.7}, "spread_in_decades": 0.4}, {"celsius": 350, "log10_per_second": {"r²SCAN+rVV10": 6.2, "HSE06-D3(BJ)": 6.1, "rev-vdW-DF2": 5.9, "RPBE": 5.8, "ωB97M-V": 6.0}, "spread_in_decades": 0.3}]}, {"of": "Backwards from the path's end over the saddle.", "rates": [{"celsius": 150, "log10_per_second": {"r²SCAN+rVV10": -19.9, "HSE06-D3(BJ)": -21.3, "rev-vdW-DF2": -17.1, "RPBE": -16.0, "ωB97M-V": -23.6}, "spread_in_decades": 6.5}, {"celsius": 250, "log10_per_second": {"r²SCAN+rVV10": -13.7, "HSE06-D3(BJ)": -14.8, "rev-vdW-DF2": -11.4, "RPBE": -10.6, "ωB97M-V": -16.7}, "spread_in_decades": 5.3}, {"celsius": 350, "log10_per_second": {"r²SCAN+rVV10": -9.5, "HSE06-D3(BJ)": -10.5, "rev-vdW-DF2": -7.6, "RPBE": -6.9, "ωB97M-V": -12.0}, "spread_in_decades": 4.4}]}]}, "notes": ["The ligand lands beside the reacting atom, on Sc22, Sc27 and Sc48, and not Sc23."], "states": {"about": "All of these are r²SCAN+rVV10's, unless a key names another method. An atom's number is its place in the cell, and a bonded neighbour is any atom within about 1.3 times the sum of the covalent radii, which at a saddle can be a mere contact. Energies count from the surface before the step, with any arriving gas far away. An imaginary wavenumber is from DFT's curvature along a direction that the optimiser's model gave, so its size is a lower limit. A slab's gap and edges are those of the whole thin slab at its k-points, surface states and underside included, so they aren't the material's own. Where a molecule has no bound empty level, its LUMO is a state of its box. The dipole is the whole cell's, and is positive where its positive end is on top.", "in_order": [{"state": "the surface before the step", "is": "a minimum", "lengths_Å": {"O100–Sc23": 2.03}, "bonded_neighbours_Å": {"Sc23": "O100 2.03, O74 2.04, O104 2.08, O101 2.09, O83 2.23", "O100": "Sc23 2.03, Sc22 2.07, Sc20 2.08"}, "bader_charges_e": {"Sc23": 2.08, "O100": -1.37}, "gap_eV": {"r²SCAN+rVV10": 4.13, "HSE06-D3(BJ)": 5.11}, "band_edges_from_the_vacuum_eV": {"r²SCAN+rVV10": {"highest_filled": -6.4, "lowest_empty": -2.26}, "HSE06-D3(BJ)": {"highest_filled": -7.08, "lowest_empty": -1.97}}, "dipole_e_Å": 0.0}, {"state": "the arriving gas", "is": "a molecule of SOCl₂", "lengths_Å": {"S121–Cl123": 2.09}, "bonded_neighbours_Å": {"S121": "O122 1.44, Cl123 2.09, Cl124 2.09", "Cl123": "S121 2.09"}, "bader_charges_e": {"S121": 1.76, "Cl123": -0.27}, "homo_lumo_gap_eV": {"r²SCAN+rVV10": 4.44, "HSE06-D3(BJ)": 5.38}}, {"state": "the adsorbed complex", "is": "a minimum off the path, the lowest that was found with the gas whole, which may lie at another site", "energy_eV": -1.33, "lengths_Å": {"S121–Cl123": 2.26, "O122–Sc37": 2.28, "Cl123–Sc41": 2.68}, "bonded_neighbours_Å": {"Sc37": "O92 2.03, O89 2.06, O104 2.06, O105 2.15, O91 2.22, O122 2.28, S121 3.03", "Sc41": "O95 2.03, O85 2.06, O70 2.07, O91 2.12, O105 2.15, Cl123 2.68", "S121": "O122 1.47, O105 1.98, Cl124 2.19, Cl123 2.26, Sc37 3.03", "O122": "S121 1.47, Sc37 2.28", "Cl123": "S121 2.26, Sc41 2.68"}, "bader_charges_e": {"Sc37": 2.1, "Sc41": 2.06, "S121": 1.8, "O122": -1.29, "Cl123": -0.41, "sum over the atoms from the gas": -0.27}, "gap_eV": {"r²SCAN+rVV10": 2.27, "HSE06-D3(BJ)": 3.3}, "dipole_e_Å": -0.55, "other_bonds_since_the_reactants": "Sc37–S121, Sc37–O122, Sc41–Cl123 and O105–S121 formed"}, {"state": "the path's start", "is": "a minimum", "energy_eV": -1.03, "lengths_Å": {"Cl123–Sc23": 2.86, "S121–O100": 2.24, "S121–Cl123": 2.13, "O100–Sc23": 2.11}, "bonded_neighbours_Å": {"Sc23": "O74 2.06, O101 2.06, O104 2.08, O100 2.11, O83 2.22, Cl123 2.86", "O100": "Sc23 2.11, Sc20 2.13, Sc22 2.16", "S121": "O122 1.47, Cl123 2.13, Cl124 2.14, Sc22 3.05", "Cl123": "S121 2.13, Sc23 2.86"}, "bader_charges_e": {"Sc23": 2.08, "O100": -1.29, "S121": 1.76, "Cl123": -0.31, "sum over the atoms from the gas": -0.18}, "gap_eV": {"r²SCAN+rVV10": 2.85, "HSE06-D3(BJ)": 3.92}, "dipole_e_Å": -0.26, "other_bonds_since_the_reactants": "Sc22–S121 and Sc22–O122 formed"}, {"state": "the saddle", "is": "a saddle", "energy_eV": -0.48, "lengths_Å": {"Cl123–Sc23": 2.46, "S121–O100": 1.65, "S121–Cl123": 2.78, "O100–Sc23": 2.34}, "angles_deg": {"S121–Cl123–Sc23": 83, "O100–Sc23–Cl123": 75, "Cl123–S121–O100": 78, "Sc23–O100–S121": 120}, "imaginary_wavenumber_per_cm": 207, "bonded_neighbours_Å": {"Sc23": "O101 2.01, O104 2.07, O74 2.17, O83 2.20, O100 2.34, Cl123 2.46", "O100": "S121 1.65, Sc20 2.28, Sc23 2.34, Sc22 2.37", "S121": "O122 1.48, O100 1.65, Cl124 2.27, Sc22 2.90", "Cl123": "Sc23 2.46"}, "bader_charges_e": {"Sc23": 2.08, "O100": -1.29, "S121": 1.99, "Cl123": -0.63, "sum over the atoms from the gas": -0.28}, "gap_eV": {"r²SCAN+rVV10": 1.88, "HSE06-D3(BJ)": 2.79}, "dipole_e_Å": -1.02, "other_bonds_since_the_reactants": "Sc22–S121 and Sc22–O122 formed"}, {"state": "the path's end", "is": "a minimum", "energy_eV": -3.21, "lengths_Å": {"Cl123–Sc23": 4.23, "S121–O100": 1.56, "S121–Cl123": 4.15, "O100–Sc23": 2.39}, "bonded_neighbours_Å": {"Sc23": "O101 1.97, O74 2.06, O104 2.07, O83 2.13, O100 2.39, Cl124 2.77", "O100": "S121 1.56, Sc20 2.36, Sc22 2.39, Sc23 2.39", "S121": "O122 1.44, O100 1.56, Cl124 2.25", "Cl123": "Sc22 2.69, Sc27 2.76, Sc48 2.85"}, "bader_charges_e": {"Sc23": 2.07, "O100": -1.41, "S121": 2.26, "Cl123": -0.77, "sum over the atoms from the gas": -0.2}, "gap_eV": {"r²SCAN+rVV10": 3.24, "HSE06-D3(BJ)": 4.31}, "dipole_e_Å": -0.4, "other_bonds_since_the_reactants": "Sc22–Cl123, Sc23–Cl124, Sc27–Cl123 and Sc48–Cl123 formed"}]}, "structures": {"about": "Positions in Å of the reacting groups and the atoms that hold them, with the vacuum along +z. The minima and saddles are r²SCAN+rVV10's. The slab is periodic in its plane, so two bonded atoms may be printed a cell apart.", "the path's start": "Sc20 17.09 7.84 12.54; Sc22 15.56 10.68 12.73; Sc23 18.89 11.15 12.82; Sc27 17.46 14.06 12.55; Sc48 13.54 13.85 12.32; O74 19.24 11.01 10.79; O83 17.03 12.05 12.02; O100 17.41 9.77 13.38; O101 19.24 13.16 13.10; O104 20.64 10.08 13.13; S121 16.83 10.30 15.48; O122 16.00 11.36 14.89; Cl123 18.78 11.13 15.68; Cl124 16.33 10.58 17.54", "the saddle": "Sc20 17.08 7.76 12.49; Sc22 15.47 10.73 12.78; Sc23 18.96 11.26 12.95; Sc27 17.45 14.07 12.58; Sc48 13.53 13.87 12.32; O74 19.23 11.01 10.81; O83 17.05 11.99 12.13; O100 17.40 9.68 13.68; O101 19.27 13.25 12.95; O104 20.65 10.07 13.06; S121 16.76 9.78 15.20; O122 15.87 10.95 14.98; Cl123 18.95 11.48 15.40; Cl124 17.01 10.01 17.44", "the path's end": "Sc20 17.06 7.73 12.45; Sc22 15.45 10.80 12.85; Sc23 18.97 11.28 12.83; Sc27 17.31 14.03 12.67; Sc48 13.60 13.81 12.42; O74 19.28 11.02 10.80; O83 17.09 11.90 12.05; O100 17.40 9.70 13.70; O101 19.23 13.22 13.07; O104 20.63 10.08 13.13; S121 17.49 9.47 15.25; O122 16.21 9.77 15.82; Cl123 15.45 12.98 14.42; Cl124 18.73 11.32 15.59"}, "notes_on_the_results": {"doubts": ["In the adsorbed complex, from which the barrier counts, the gas is bonded to Sc37, Sc41 and O105 and not to the reacting site. In r²SCAN+rVV10 0.29 eV of that value is its move from there to the path's start."]}, "run_times": ["search for a molecule's low forms with the learned potential OrbMol-v2 (4 atoms): 10 s on 8 vCPUs (AMD EPYC).", "search for the step's paths with the learned potential PET-MAD and D3(BJ), 2 runs (124 atoms): 7,574 to 7,722 s each on 16 vCPUs (AMD EPYC).", "r²SCAN+rVV10 relaxation, with the learned potential PET-MAD choosing the steps, 14 runs (120 to 124 atoms): 49 to 192 s each on 16 vCPUs (AMD EPYC, AMD EPYC 9755, Intel Xeon 6975P-C, Intel Xeon Platinum 8375C).", "r²SCAN+rVV10 single point, with a search for lower electronic states, 17 runs (120 to 124 atoms): 117 to 331 s each on 16 vCPUs (AMD EPYC, AMD EPYC 9755, Intel Xeon, Intel Xeon 6975P-C, Intel Xeon Platinum 8375C).", "r²SCAN+rVV10 relaxation of a molecule in the DFT code, with the learned potential PET-MAD choosing the steps (4 atoms): 15 s on 8 vCPUs (AMD EPYC).", "r²SCAN+rVV10 single point of a molecule in the DFT code, with a search for lower electronic states (4 atoms): 20 s on 8 vCPUs (AMD EPYC).", "r²SCAN+rVV10 search for saddles and their ends in the DFT code, with the learned potential PET-MAD choosing the steps, 2 runs (124 atoms): 4,298 to 12,943 s each on 16 vCPUs (Intel Xeon 6975P-C).", "search for the lowest product with the learned potential PET-MAD and D3(BJ) (124 atoms): 478 s on 16 vCPUs (AMD EPYC).", "rev-vdW-DF2 single point of a molecule in the DFT code, with a search for lower electronic states (4 atoms): 13 s on 8 vCPUs (AMD EPYC).", "RPBE single point of a molecule in the DFT code, with a search for lower electronic states (4 atoms): 8 s on 8 vCPUs (AMD EPYC).", "HSE06-D3(BJ) single point of a molecule in the DFT code, with a search for lower electronic states (4 atoms): 15 s on 8 vCPUs (AMD EPYC).", "ωB97M-V single point of a molecule in the DFT code, with a search for lower electronic states (4 atoms): 36 s on 8 vCPUs (AMD EPYC).", "rev-vdW-DF2 single point, with a search for lower electronic states, 4 runs (120 to 124 atoms): 46 to 113 s each on 16 vCPUs (AMD EPYC, AMD EPYC 9755, Intel Xeon 6975P-C).", "RPBE single point, with a search for lower electronic states, 4 runs (120 to 124 atoms): 34 to 83 s each on 16 vCPUs (AMD EPYC, AMD EPYC 9755, Intel Xeon 6975P-C).", "HSE06-D3(BJ) single point, with a search for lower electronic states, 4 runs (120 to 124 atoms): 19 to 32 s each on one H100.", "ωB97M-V single point, with a search for lower electronic states, 4 runs (120 to 124 atoms): 37 to 71 s each on one H100.", "r²SCAN+rVV10 force constants by finite differences in the DFT code, 8 runs (120 to 124 atoms): 390 to 1,557 s each on 16 vCPUs (AMD EPYC, AMD EPYC 9755, Intel Xeon 6975P-C, Intel Xeon Platinum 8375C).", "r²SCAN+rVV10 force constants by finite differences in the DFT code (4 atoms): 59 s on 8 vCPUs (AMD EPYC).", "rev-vdW-DF2 single points on 3 structures in the DFT code, with a search for lower electronic states (124 atoms): 325 s on 16 vCPUs (AMD EPYC 9755).", "RPBE single points on 3 structures in the DFT code, with a search for lower electronic states (124 atoms): 213 s on 16 vCPUs (Intel Xeon 6975P-C).", "HSE06-D3(BJ) single points on 3 structures in the DFT code, with a search for lower electronic states (124 atoms): 57 s on one H100.", "ωB97M-V single points on 3 structures in the DFT code, with a search for lower electronic states (124 atoms): 173 s on one H100."]}